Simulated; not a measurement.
{"formula": "ScZr2Cu2", "space_group": "P4/mbm", "property": "electric field gradients and quadrupole couplings", "method": {"name": "r²SCAN", "program": "dft", "known_error": "In our tests on 74 crystals, 83 quadrupole couplings of various elements lay typically 10% from the measured ones, and within 25% four times in five, though small ones can be far off."}, "notes": ["The gradients are for atoms at rest. Vzz is the tensor's principal value of largest size. A coupling is the size of eQVzz/h, for the isotope's tabulated quadrupole moment Q (Stone, IAEA, INDC(NDS)-0833, 2021)."], "caution": "Some of these results are doubtful; see the notes after them.", "structure": {"cell": {"a": 7.447, "c": 3.364}, "sites": [["Sc", "2a", 0, 0, 0], ["Zr", "4h", 0.1709, 0.6709, 0.5], ["Cu", "4g", 0.3775, 0.8775, 0]], "relaxed_in": "r²SCAN", "starting_structure": "a calculated one from the Alexandria database"}, "values": {"sites": {"Sc": {"Vzz_1e21_V_per_m2": 2.03, "asymmetry": 0.0, "isotope": "45Sc", "quadrupole_coupling_size_MHz": 10.8, "highest_NQR_line_MHz": 2.31}, "Zr": {"Vzz_1e21_V_per_m2": 3.81, "asymmetry": 0.12, "isotope": "91Zr", "quadrupole_coupling_size_MHz": 16.2, "highest_NQR_line_MHz": 4.86}, "Cu": {"Vzz_1e21_V_per_m2": 4.18, "asymmetry": 0.63, "Vzz_axis": "along c", "isotope": "63Cu", "quadrupole_coupling_size_MHz": 22.2, "highest_NQR_line_MHz": 11.8}}}, "ground_state": {"method": "r²SCAN", "program": "dft", "energy_above_hull_meV_per_atom": 77, "magnetic_order": "none"}, "notes_on_the_results": {"notes": ["By Löwdin's projections, Cu's d orbitals hold 9.61 electrons, and dxy + dx²−y² − (dxz + dyz)/2 − dz² is −0.03, with z along the axis of Vzz. These counts move charge from anions to cations, so they compare only between sites with like neighbours, and to about 0.03 electron. A positive imbalance makes Vzz more positive, but uneven p orbitals, which aren't counted, often outweigh it.", "At Sc and Zr, a coarser mesh of k-points may change the gradient by up to a quarter, or by 0.04 × 10²¹ V/m² where it is small."]}, "run_times": {"this_property": ["r²SCAN single point with electric field gradients (10 atoms, 2,106 k-points): 11 s on 16 vCPUs (AMD EPYC).", "r²SCAN single point with electric field gradients (10 atoms, 980 k-points): 47 s on 4 vCPUs (Intel Xeon).", "r²SCAN single point (10 atoms, 500 k-points): 41 s on 4 vCPUs (Intel Xeon).", "Together these used 8.8 vCPU-minutes."]}}